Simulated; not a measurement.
{"formula": "Tl2Cu2Zr3S8", "space_group": "C2/m", "property": "relaxed structure and formation energy", "method": {"name": "r²SCAN", "program": "our DFT code", "known_error": "On compounds other than oxides and halides in our tests, it missed measured formation enthalpies by 0.06 eV per atom and volumes by 1.6% on average. Its competing phases and elements may have used any of our builds. Put on one zero, their energies agreed within 0.13 meV per atom in nine of ten, but about one magnetic run in fifty ended in another state."}, "notes": ["A learned potential took the relaxation's first steps, and DFT finished it. No distortion of lower symmetry was looked for, except any that an order of spins or orbitals brings, so the crystal may be unstable against one.", "The values with spin–orbit coupling rest on a further run, with no atom moved. All the others leave it out. In our tests on six compounds, our DFT code and VASP differed by 0.01 eV per atom on average in the coupling's effect on the formation energy.", "The hull is built from a list of measured and predicted phases of these elements, in the same method. Most of those were relaxed by a learned potential and then loosely by DFT, which in a few left the potential's cell as it was.", "In our tests the cohesive energies of 22 transition metals missed by 0.4 eV per atom on average, and a compound carries its elements' errors in proportion.", "Without spin–orbit coupling, which lowers free atoms of Tl, Pb, Bi and Po, the cohesive energy is too high.", "A label such as Zr1 counts that element's sites, in the structure's order.", "Our list of phases has no other structure of this formula, so none was compared.", "The relaxed crystal is itself among the listed phases, one from the Materials Project.", "r²SCAN puts Cu's and Ag's filled d levels too high, so such a compound's gap is typically 0.6 to 1.1 eV too narrow, and can close."], "structure": {"cell": {"a": 14.325, "b": 3.718, "c": 14.003, "beta": 114.42}, "sites": [["Tl", "4i", 0.1722, 0, 0.8005], ["Cu", "4i", 0.4557, 0, 0.8052], ["Zr", "2a", 0, 0, 0], ["Zr", "4i", 0.1566, 0, 0.3804], ["S", "4i", 0.1415, 0, 0.1905], ["S", "4i", 0.205, 0, 0.5793], ["S", "4i", 0.3981, 0, 0.0436], ["S", "4i", 0.4763, 0, 0.6521]], "relaxed_in": "r²SCAN", "before_relaxation": {"source": "a calculated one from the Materials Project", "space_group": "C2/m", "cell": {"a": 14.543, "b": 3.718, "c": 14.012, "beta": 114.68}, "sites": [["Tl", "4i", 0.1733, 0, 0.8016], ["Cu", "4i", 0.4591, 0, 0.8039], ["Zr", "2a", 0, 0, 0], ["Zr", "4i", 0.1547, 0, 0.3814], ["S", "4i", 0.1389, 0, 0.191], ["S", "4i", 0.2084, 0, 0.5815], ["S", "4i", 0.3974, 0, 0.0421], ["S", "4i", 0.4773, 0, 0.649]]}}, "values": {"formation_energy_eV_per_atom": -1.311, "energy_above_hull_meV_per_atom": 0, "cohesive_energy_eV_per_atom": 4.82, "band_gap_eV": 1.01, "gap_is_direct": false, "least_direct_gap_eV": 1.1, "density_g_per_cm3": 5.21, "volume_Å3_per_atom": 22.64, "magnetic_order": "none", "formation_energy_with_spin_orbit_eV_per_atom": -1.289, "band_gap_with_spin_orbit_eV": 1.0, "least_direct_gap_with_spin_orbit_eV": 1.09, "dimensions_of_bonding": 3, "is_polar": false, "nearest_neighbours_Å": {"Cu–S": 2.28, "Zr–S": 2.56, "Tl–S": 3.21}, "neighbours": {"Tl": "8 S at 3.21 to 3.60 Å, 2 Cu at 3.64 Å and 2 Tl at 3.72 Å", "Cu": "4 S (2 at 2.28 and 2 at 2.34 Å) and 4 Zr (2 at 3.06 and 2 at 3.14 Å) [CuS₄ tetrahedron, angles 105 to 117°]", "Zr1": "6 S (4 at 2.59 and 2 at 2.60 Å) and 4 Cu at 3.14 Å [ZrS₆ octahedron]", "Zr2": "6 S (2 at 2.56, 2 at 2.58 and 2 at 2.60 Å) and 2 Cu at 3.06 Å [ZrS₆ octahedron, angles 86 to 94°]", "S1": "2 Cu at 2.34 Å (105° apart), 2 Zr at 2.58 and 2.60 Å and 2 Tl at 3.21 Å", "S2": "3 Zr (1 at 2.58 and 2 at 2.60 Å) and 1 Tl at 3.32 Å", "S3": "1 Cu at 2.28 Å, 2 Zr at 2.59 Å and 3 Tl (2 at 3.32 and 1 at 3.60 Å)", "S4": "1 Cu at 2.28 Å, 2 Zr at 2.56 Å and 2 Tl at 3.29 Å"}, "shortest_distances_of_other_pairs_Å": {"Cu–Cu": 3.72, "Zr–Zr": 3.72}, "lowest_mixture_of_other_formulas": [{"formula": "TlCuZrS3", "space_group": "Cmcm", "share_of_atoms": 0.8, "formation_energy_eV_per_atom": -1.181, "structure_is_from": "the Materials Project"}, {"formula": "ZrS2", "space_group": "P-3m1", "share_of_atoms": 0.2, "formation_energy_eV_per_atom": -1.793, "structure_is_from": "the Materials Project"}], "energy_above_that_mixture_meV_per_atom": -7}, "notes_on_the_results": {"notes": ["Through its 8 S, Tl shares faces with 2 Tl, edges with 2 Tl, 3 Cu and 6 Zr, and corners with 3 Cu and 5 Zr. Through its 4 S, Cu shares edges with 3 Tl and 4 Zr, and corners with 3 Tl and 2 Cu (Cu–S–Cu 105°). Through its 6 S, Zr1 shares edges with 6 Tl, 4 Cu and 2 Zr, and corners with 4 Tl and 2 Zr (Zr–S–Zr 139°). Through its 6 S, Zr2 shares edges with 3 Tl, 2 Cu and 4 Zr, and corners with 3 Tl and 1 Zr (Zr–S–Zr 139°).", "The formation energy is relative to hcp Tl, fcc Cu, ω-Zr (lower in r²SCAN than its usual form) and orthorhombic S₈.", "No moments survive from a start with parallel spins.", "The band gap is indirect, from the zone-boundary point k = (1, 0, −0.5) to the zone-boundary point k = (0, 0, 0.5). The least direct gap lies at a point near k = (0.48, 0, −0.23). Here k is in the reciprocal axes of the conventional cell."]}, "run_times": {"relaxation_and_ground_state": ["The learned potential PET-MAD, first guess at the structure, which DFT may not use (15 atoms): 16 s on 4 vCPUs (Intel Xeon).", "Our DFT code, r²SCAN single point, 2 runs (15 atoms, 36 k-points): 8 s and 20 s (spin-polarised) on 4 vCPUs (Intel Xeon 6975P-C).", "Our DFT code, r²SCAN relaxation, 2 runs (15 atoms): 38 s (36 k-points, 7 steps) and 65 s (144 k-points, 3 steps) on 4 vCPUs (Intel Xeon).", "Our DFT code, r²SCAN single point with band energies, 3 runs (15 atoms, 36 k-points): from 16 s (bands at 22 k-points) to 77 s (bands at 99 k-points) on 4 vCPUs (Intel Xeon), summing to 1.9 min.", "Our DFT code, r²SCAN+SOC single point with band energies (15 atoms, 36 k-points, bands at 11 k-points): 72 s on 4 vCPUs (Intel Xeon Platinum 8259CL).", "Together these used 22 vCPU-minutes."]}}